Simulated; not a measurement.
{"formula": "CaNiRhSi2", "space_group": "I-4m2", "property": "optical response and colour of a metal", "method": {"name": "r²SCAN", "program": "dft", "known_error": "In our tests on 21 metals, its reflectance near 633 nm missed the measured one by 4 percentage points in the median, but by 19 to 28 in copper, TiN and AuAl₂, and in an earlier test by 38 in VN."}, "notes": ["The spectrum is that of independent particles, without local fields or spin–orbit coupling. The free electrons' damping isn't calculated, but taken as 0.1 eV. The transitions between bands are smeared by 0.1 eV, and their lifetimes, which would smooth peaks and dips, are left out.", "A reflectance is a flat surface's at normal incidence, and the colour is that of its mirror reflection in daylight. They and ε are means over polarisations. The film is free-standing and has that mean ε, and the sunlight is AM1.5G. The sphere is far smaller than the wavelength, and a value for a range is a mean over photon energy.", "The lowest plasmon is taken as the first energy at which ε₁ rises through zero with an ε₂ under 2, or under 5 if that zero is sharp. The strongest peak of energy loss can lie far higher. Over 8 eV ε₁ often grazes zero, so the plasmon can be many eV wide, and another zero could have counted. Its energy hasn't been tested against measurement."], "values": {"unscreened_plasma_energy_of_free_electrons_eV": 4.41, "least_unscreened_plasma_energy_over_polarisations_eV": 4.33, "polarisation_of_plasmon_and_onset": "none, as they are those of the mean ε", "lowest_plasmon_eV": 16.43, "interband_onset_eV": null, "reflectance_percent": {"450 nm": 42, "550 nm": 45, "633 nm": 53, "650 nm": 54}, "permittivity_at_633_nm": {"ε1": -3.4, "ε2": 11}, "interband_ε2": {"0.5 eV": 60, "0.75 eV": 49, "1 eV": 30, "1.25 eV": 26, "1.5 eV": 18, "2 eV": 10, "3 eV": 10, "5 eV": 4.7}, "plasmonic_quality_−ε1/ε2_at_633_nm": 0.32, "colour_CIELAB": {"L*": 74, "a*": 4, "b*": 4, "C*": 6}, "sunlight_absorbed_by_an_opaque_piece_percent": 41, "daylight_through_a_10_nm_film_percent": 38, "width_of_hyperbolic_range_eV": 0.0, "absorption_of_a_small_sphere_in_water_um2_per_um3": {"400 to 700 nm": 23, "700 to 1350 nm": 5.7}, "mean_interband_ε2_from_800_to_2500_nm": 35}, "structure": {"cell": {"a": 3.986, "c": 9.98}, "sites": [["Ca", "2a", 0, 0, 0], ["Ni", "2c", 0, 0.5, 0.25], ["Rh", "2d", 0, 0.5, 0.75], ["Si", "4e", 0, 0, 0.3744]], "relaxed_in": "r²SCAN", "starting_structure": "a calculated one, made by putting other elements into a structure from the Materials Project or the Crystallography Open Database and relaxing it with the learned potential PET-OMat"}, "ground_state": {"method": "r²SCAN", "program": "dft", "energy_above_hull_meV_per_atom": 34, "magnetic_order": "none"}, "notes_on_the_results": {"notes": ["The free electrons' plasma energy is 4.41 eV (4.3 across c and 4.6 along c). The mean ε₁ first rises through zero at 2.36 eV, but with an ε₂ of 11 that is too damped to count as a plasmon. The lowest zero that is sharp, or has little loss, is the plasmon at 16.43 eV.", "The mean ε₂ of the transitions between bands is already over 1 at 0.3 eV, the lowest energy that is looked at, so no onset is given. A clear window, in which it stays under 1 just above the plasmon, is looked for only where the plasmon lies under 5 eV.", "At 633 nm, by axis, ε is −2.1 + 12i across c and −6.0 + 7.4i along c. Depending on the polarisation, it reflects 49% across c and 60% along c, a contrast of 10 points by the unrounded values.", "Between 0.5 and 5 eV, a small sphere of it in water absorbs with its most prominent peak at 4.84 eV, where its cross-section for each volume is 68 μm² per μm³ and ε is 0.23 + 4.4i for the polarisation that absorbs most. The sphere's plasmon needs ε₁ near −3.5 and a small ε₂.", "From 2.43 eV to 4.51 eV, ε₁ is negative for one polarisation and positive for another, and that is the widest of several such stretches. But to count as hyperbolic it has to be larger in size than ε₂ in both, and no such range is 0.05 eV wide. Within that stretch it comes nearest at 3.20 eV, where ε is −2.1 + 9.7i across c and 2.5 + 9.1i along c."]}, "run_times": {"this_property": ["r²SCAN single point with independent-particle optics (5 atoms, 864 k-points, 68 bands, k·p interpolation between the k-points): 54 s on 4 vCPUs (AMD EPYC)."]}}